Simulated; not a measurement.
{"formula": "C3H7N3O4S", "space_group": "P2_1/c", "property": "orbital make-up of the electronic states", "method": {"name": "r²SCAN+rVV10, with Löwdin's projections of the states", "program": "our DFT code", "known_error": "In our tests on 61 crystals, our DFT code and VASP agreed within 0.05 eV on a centre and 1 point on a share nine times in ten, but another choice of orbitals often changes a share by 10 to 60% of itself, and typically moves a centre by 0.1 eV, or by 0.3 for an early metal's d and 0.7 for a metal's p."}, "notes": ["Our DFT code projects the states on free atoms' orbitals, made orthogonal by Löwdin's method, and our own script averages over energy, so counts and shares are approximate.", "A shell's centre is the mean energy of the middle 80% of its filled states, over all its element's atoms, and its marks are the means around their 10% and 90% points. Its count includes its share of the bonds, so a formally empty shell has one too.", "Energies are from the valence-band top, and states are counted down to −12 eV. A shell may have gaps between its marks, so its centre is a mean and needn't be a level. Weight in a distant band can pull a mark far out, and the centre too.", "The shares of the highest filled and the lowest empty state are means over any states that are degenerate with them. Those within 0.3 eV can differ, since a flatter band nearby can outweigh that state.", "The rest of the states lies in shells that aren't named, such as most elements' outer s, or in no orbital, as between the atoms.", "The remaining notes are on the crystal's structure and ground state.", "In a crystal of molecules, the gap in r²SCAN+rVV10 was typically 35 to 45% narrower than by G₀W₀ in our tests."], "caution": "Some of these results are doubtful; see the notes after them.", "structure": {"cell": {"a": 5.437, "b": 12.007, "c": 10.5, "beta": 108.24}, "sites": [["C", "4e", 0.028, 0.0146, 0.308], ["C", "4e", 0.028, 0.6077, 0.641], ["C", "4e", 0.2696, 0.0339, 0.2638], ["H", "4e", 0.1015, 0.736, 0.5286], ["H", "4e", 0.0799, 0.5018, 0.915], ["H", "4e", 0.1088, 0.5837, 0.2193], ["H", "4e", 0.2192, 0.1354, 0.7469], ["H", "4e", 0.2935, 0.1203, 0.2398], ["H", "4e", 0.3318, 0.5448, 0.586], ["H", "4e", 0.4457, 0.0053, 0.34], ["O", "4e", 0.2309, 0.2388, 0.4294], ["O", "4e", 0.331, 0.6786, 0.9912], ["O", "4e", 0.427, 0.6301, 0.4418], ["O", "4e", 0.4482, 0.2151, 0.6747], ["N", "4e", 0.0417, 0.1904, 0.9503], ["N", "4e", 0.0873, 0.0851, 0.7683], ["N", "4e", 0.2149, 0.5361, 0.6439], ["S", "4e", 0.4938, 0.7472, 0.4435]], "relaxed_in": "r²SCAN+rVV10", "starting_structure": "a measured one from the Crystallography Open Database"}, "values": {"filled_shells": {"C 2p": {"electrons_per_atom": 2.6, "centre_eV": -5.37, "lower_mark_eV": -9.4, "upper_mark_eV": -3.2}, "H 1s": {"electrons_per_atom": 0.6, "centre_eV": -6.43, "lower_mark_eV": -10.8, "upper_mark_eV": -2.1}, "O 2p": {"electrons_per_atom": 4.7, "centre_eV": -3.75, "lower_mark_eV": -8.0, "upper_mark_eV": -1.3}, "N 2p": {"electrons_per_atom": 3.7, "centre_eV": -5.56, "lower_mark_eV": -10.7, "upper_mark_eV": -0.4}, "S 3p": {"electrons_per_atom": 1.3, "centre_eV": -6.74, "lower_mark_eV": -9.7, "upper_mark_eV": -3.8}}, "shares_within_0.3_eV_of_the_valence_band_top_percent": {"N 2p": 72, "H 1s": 15, "C 2p": 8, "O 2p": 3, "the rest": 2}, "shares_within_0.3_eV_of_the_conduction_band_bottom_percent": {"C 2p": 46, "N 2p": 33, "H 1s": 6, "O 2p": 2, "S 3p": 1, "the rest": 12}, "shares_of_the_highest_filled_state_percent": {"N 2p": 74, "H 1s": 15, "C 2p": 9, "O 2p": 1, "the rest": 1}, "shares_of_the_lowest_empty_state_percent": {"C 2p": 47, "N 2p": 33, "H 1s": 5, "O 2p": 2, "S 3p": 1, "the rest": 13}}, "ground_state": {"method": "r²SCAN+rVV10", "program": "our DFT code", "energy_above_hull_meV_per_atom": 248, "magnetic_order": "none"}, "notes_on_the_results": {"notes": ["What a shell has below the lowest energy that is counted, as in the 2s bands of N, O and F, is left out, so its count can be short. That limit may run through a band here, so the marks and centres of H 1s and N 2p may depend on it."]}, "run_times": {"this_property": ["Our DFT code, r²SCAN+rVV10 single point with density of states (72 atoms, 45 k-points, 330-point k-mesh for the density of states): 2.7 min on 16 vCPUs (Intel Xeon)."]}}